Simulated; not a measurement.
{"property": "XPS core-level shifts at a defect", "host": "bulk 2H-WS₂", "formula": "WS2", "space_group": "P6_3/mmc", "defect": "C on a site of S next to N on a site of S", "symbol": "C_S–N_S(-1)", "charge": -1, "series": ["Core-level shifts of C in bulk 2H-WS₂", "Core-level shifts of N in bulk 2H-WS₂", "Core-level shifts of the host's atoms around a guest on a site of S next to N on a site of S in bulk 2H-WS₂"], "method": "Every value is calculated by DFT, and not measured, in the plane-wave PAW program VASP 6.6.1. The cell has 120 sites, on the measured lattice (Schutte et al., Journal of Solid State Chemistry, 1987, doi:10.1016/0022-4596(87)90057-0), with one mean-value k-point, a cutoff of 410 eV and the PAW files C, N, S_GW and W_sv. The start is the lowest state of this charge in an earlier search of many sites, shapes and spins, in r²SCAN and HSE06. Its relaxation is in the meta-GGA r²SCAN, as a closed shell. That state's bonds, charges and core levels are used to choose at most three atoms, within 5.5 Å of the defect. On that structure, r²SCAN, the screened hybrid HSE06 and the GGA PBEsol give each one's binding energy as the difference of two total energies (ΔSCF), without and with a whole core hole. Its electron leaves the cell, the valence electrons relax, and the atoms and the other core electrons are held. The hole has no spin, and there is no spin–orbit coupling. Such an energy holds a constant of the PAW file, so only its shift is given, from a reference in the same supercell. Our own code aligns each cell with the perfect one by its far atoms' core levels, and takes out the potential of a charged defect's images, as Kumagai and Oba's point charges (Phys. Rev. B 89, 195205) in the crystal's calculated static permittivity. Bader charges are from critic2, with the smooth valence density summed in the whole density's basins, so they can differ from all-electron ones. The warm-ups start from neutral atoms' density, which in a charged cell draws a harmless warning from VASP's mixer (BRMIX).", "definitions": "A positive shift is to a higher binding energy. It's that between two peaks of one sample, with one Fermi level, in the limit of few defects. A defect that moves the Fermi level also moves all the peaks together, which isn't counted. A charged defect's own potential is counted, with no screening by free carriers or by a nearby defect of the other sign. The initial-state part is from the Kohn–Sham core level in the ground state, and the screening part is the rest, which is negative where the electrons screen the hole better than at the reference. The final state is the one that an SCF with a closed shell reached, and there are no satellites, widths or intensities. Few atoms lie beside a dilute defect, so a shift doesn't show that its peak could be seen. A small v is a vacancy.", "lab_check": "This method missed its lab check, whose mark was a mean miss of 25%. On 36 shifts of a host's atom with one or two known bonds changed, r²SCAN's mean miss was 0.63 eV, or 56% of the measured shifts' mean size (59% in HSE06 and 52% in PBEsol). Of the 34 that were measured at 0.3 eV or more, it gave 33 the right sign and 1 almost no shift, but it gave the smaller shift of Si–H in silicon the wrong sign. All are lines of O, C, Si, Ge or As, so no metal's line was checked, and none was measured at a lone defect in a bulk crystal. They are of the same bond at a surface, at an interface or in a film, where its strain, screening and charge differ. Our shift was too large in 13 of the 14 where our defect was charged (mostly O–H), and too small in 15 of the 22 where it was neutral. On 6 shifts between two forms of a guest, mostly in heavily doped or implanted samples, r²SCAN's mean miss was 2.55 eV (89%), with every sign right. Most of that miss is from two shifts in SiO₂ between forms of opposite charge, which it made about 2.5 times too large.", "known_error": "In our tests in r²SCAN, a cell about twice as large moved 35 shifts at 16 charged defects by a mean 0.02 eV (1.5% of their mean size) and at most 0.08, and 12 shifts at 6 neutral ones by a mean 0.04 eV (6%) and at most 0.15, at a deep defect in silicon. A cutoff of 600 eV with harder PAW files for the light elements moved 20 shifts by a mean 0.01 eV (0.7%). Like atoms' core levels in the perfect cells differ by up to 0.04 eV, and mostly by under 0.01, so a shift of under 0.1 eV means little. Searching 61 defects again, with three times the random moves, found a lower state at 7 of their 183 stable charges (4%).", "lines": [{"line": "C 1s", "atom": "C1", "which": "the defect's own C", "neighbours_in_r²SCAN": "1 N at 1.68 Å and 3 W at 2.03 Å", "Bader_charge_in_r²SCAN_e": -0.78, "against": "the line of C_S(-2) in the same crystal", "shift_eV": {"r²SCAN": 2.16, "HSE06": 2.22, "PBEsol": 2.04}, "agreement_between_methods": "The three methods agree on the sign. They span 0.18 eV, or 8% of their mean size.", "parts_in_r²SCAN_eV": {"initial_state": 1.66, "screening": 0.5}, "alignment_and_images_included_in_r²SCAN_eV": 0.21, "reference_sites_in_r²SCAN": [{"neighbours": "3 W at 2.03 Å", "Bader_charge_e": -1.1}]}, {"line": "N 1s", "atom": "N2", "which": "the defect's own N", "neighbours_in_r²SCAN": "1 C at 1.68 Å and 3 W at 2.04 Å", "Bader_charge_in_r²SCAN_e": -1.1, "against": "the line of N_S(-1) in the same crystal", "shift_eV": {"r²SCAN": 1.28, "HSE06": 1.3, "PBEsol": 1.24}, "agreement_between_methods": "The three methods agree on the sign. They span 0.06 eV, or 5% of their mean size.", "parts_in_r²SCAN_eV": {"initial_state": 1.11, "screening": 0.17}, "alignment_and_images_included_in_r²SCAN_eV": -0.07, "reference_sites_in_r²SCAN": [{"neighbours": "3 W at 2.03 Å", "Bader_charge_e": -1.23}]}, {"line": "W 4f", "atom": "W5", "which": "the W whose bonds the defect changes most, or one of several such, which is on or near a site of its own, 2.0 Å from the nearest part of the defect", "neighbours_in_r²SCAN": "1 C at 2.03 Å, 1 N at 2.04 Å and 4 S at 2.38 to 2.39 Å", "Bader_charge_in_r²SCAN_e": 1.59, "against": "the line of W in the perfect crystal", "shift_eV": {"r²SCAN": -0.6, "HSE06": -0.61, "PBEsol": -0.6}, "agreement_between_methods": "The three methods agree on the sign. They span 0.01 eV, or 2% of their mean size.", "parts_in_r²SCAN_eV": {"initial_state": -0.63, "screening": 0.03}, "alignment_and_images_included_in_r²SCAN_eV": -0.41, "reference_sites_in_r²SCAN": [{"neighbours": "6 S at 2.40 Å", "Bader_charge_e": 1.38}]}], "structure_in_r²SCAN": {"shape": "One C lies 0.73 Å from a 3-fold site of S, with 1 N at 1.68 Å and 3 W at 2.03 Å. One N lies 0.72 Å from a 3-fold site of S, with 1 C at 1.68 Å and 3 W at 2.04 Å. Those two atoms are 1.68 Å apart.", "largest_force_eV_per_Å": 0.03, "triplet_above_the_closed_shell_at_this_structure_and_k_point_eV": 1.3, "nearest_and_most_shifted_atoms": {"columns": "atom, x, y and z (Å from the defect's middle), Bader charge (e), and initial-state shift (eV; C 1s, N 1s, S 2p and W 4f) from its own site in the perfect crystal, or for one of the defect's own atoms from its reference", "rows": ["C1 0.000 0.001 0.840 -0.78 +1.66", "N2 0.000 0.000 -0.840 -1.10 +1.11", "W3 0.001 1.854 0.014 +1.59 -0.63", "W4 1.606 -0.928 0.015 +1.59 -0.63", "W5 -1.606 -0.928 0.016 +1.59 -0.63", "S6 -3.139 -0.003 -1.571 -0.72 -0.52", "S7 3.138 -0.003 -1.572 -0.72 -0.52", "S8 1.572 -2.718 -1.571 -0.72 -0.52", "S9 -1.573 -2.718 -1.570 -0.71 -0.52", "S10 1.567 2.721 -1.573 -0.72 -0.52", "S11 -1.567 2.722 -1.571 -0.72 -0.52", "S12 -3.138 -0.011 1.591 -0.71 -0.48", "S13 3.139 -0.011 1.590 -0.71 -0.48", "S14 -1.558 2.726 1.589 -0.71 -0.48", "S15 1.559 2.725 1.589 -0.71 -0.48", "S16 -1.579 -2.713 1.592 -0.71 -0.48"]}, "references": {"C_S(-2)": "One C lies 0.49 Å from a 3-fold site of S, with 3 W at 2.03 Å.", "N_S(-1)": "One N lies 0.53 Å from a 3-fold site of S, with 3 W at 2.03 Å."}, "primitive_cell_Å": ["3.1530 0.0000 0.0000", "-1.5765 2.7306 0.0000", "0.0000 0.0000 12.3230"], "supercell_matrix": [[0, -4, 0], [1, 0, 1], [-5, -3, 0]], "nearest_image_Å": 12.6}, "run_times": ["r²SCAN relaxation in VASP, with core levels and a triplet's single point, 3 runs (120 atoms): 663 to 993 s each on 16 vCPUs (AMD EPYC).", "r²SCAN relaxation of the perfect cell in VASP, with core levels (120 atoms): 314 s on 16 vCPUs (AMD EPYC).", "r²SCAN single point in VASP, and its Bader charges in critic2, 4 runs (120 atoms): 170 to 283 s each on 16 vCPUs (AMD EPYC).", "r²SCAN single points without a core hole and with each, in VASP, from a semilocal warm-up, 5 runs (120 atoms): 238 to 1,548 s each on 16 vCPUs (AMD EPYC, Intel Xeon).", "HSE06 single point without a core hole, in VASP, from a semilocal warm-up, 4 runs (120 atoms): 916 to 1,597 s each on 16 vCPUs (AMD EPYC, Intel Xeon).", "HSE06 single point with a core hole, in VASP, from a semilocal warm-up, 7 runs (120 atoms): 984 to 3,097 s each on 16 vCPUs (AMD EPYC, Intel Xeon).", "PBEsol single points without a core hole and with each, in VASP, from a semilocal warm-up, 5 runs (120 atoms): 229 to 378 s each on 16 vCPUs (AMD EPYC, Intel Xeon).", "PBEsol single point without a core hole, in VASP, from a semilocal warm-up (120 atoms): 103 s on 16 vCPUs (AMD EPYC)."]}